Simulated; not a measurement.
{"material": "amorphous Y₀.₆Hf₀.₄O₁.₄₆N₀.₁₆ on monolayer WS₂", "family": "amorphous insulators on monolayer channels", "design": {"channel": "WS2", "host": "Y", "guest": "Hf", "share": 0.4, "nitrogen": 0.1}, "what": "one periodic stack of partly crystallised Y₀.₆Hf₀.₄O₁.₄₆N₀.₁₆ and monolayer WS₂, with two interfaces", "formula": "Hf17W12Y25H8N7O65S24", "method": "A stack is periodic, with one perfect trigonal prismatic sheet of 12 formula units between the two faces of a film of the insulator. The film was melted and quenched alone by the learned potential PET-MAD, with every mass set to 25 u, and four hydrogens on each face, which extra anions balance (two H₂O in an oxide). Restraints kept it within 21 Å, the anions apart, and each hydrogen on an anion near its face. That potential, with D3's dispersion, laid the sheet on the film and set the stack's height. Then r²SCAN+rVV10 relaxed its atoms for up to about eight steps at Γ, and r²SCAN at one other k-point lined up the sheet and the film's middle by the potentials at their atoms. The insulator's edges are medians over 6 cells of the glass alone, which PET-MAD quenched and r²SCAN relaxed. They are from PBE0 with 1/ε∞ of exact exchange, in one snapshot of PET-MAD's zero-point and 300 K vibrations. The sheet is cut from the 2H crystal, as r²SCAN+rVV10 relaxes that. Its edges are the free sheet's in HSE06, each moved as spin–orbit coupling moves r²SCAN's. The code is our DFT code, but for the crystal, the spin–orbit shifts and the glass's ε∞, which are VASP's.", "check_against_measurements": {"summary": "This method failed its check, against 20 barriers for holes by photoemission on MoS₂ and WS₂ of one or more layers. A change of insulator was 1.31 eV off (root mean square), where 0.5 was allowed and predicting no change gives 1.28. The values were 1.0 eV off, and the worst, one each of TiO₂ and ZnO, 2.5 eV. Three changes of channel on silica were 0.95 eV off, against 0.57. Six conduction edges by internal photoemission were from 0.4 eV too low to 1.4 eV too high. These figures are from before hydrogen was tethered to the anions in the melt. The channel's gap, which the barrier for electrons subtracts, is unchecked, as are the density, the permittivity and the bonds.", "properties": {}}, "caveats": ["The barriers rest on the dipoles of the film's faces, which the potential and the assumed amount of hydrogen set, and the standard errors leave that out. The potential feels no long-range field, and nothing keeps a film unpolarised. So a stack's barriers are for the film's middle, between faces whose own can differ by 2 eV. An insulator that is grown on a sheet may meet it quite differently, and its screening of the sheet's gap isn't included.", "A stack has a gap if r²SCAN gives it over 0.3 eV at its one k-point. The others are averaged in, and the mean is unsound if they are the majority.", "By our own rule, a cell is partly crystallised if its cations' strongest Bragg peak is over half a perfect crystal's. Glassy ones have 0.15 to 0.4 of it, and some lie between.", "The hybrid's gaps of these glasses can miss those of real films by about 2 eV either way. Silica's is 9.9 eV against a measured 8.9 (Afanas'ev and Stesmans, 2000).", "The quick quench leaves defects in some films, such as molecules of water, or silicon with under four anions."], "against_photoemission": "This very pair wasn't compared. In the check's Y₂O₃ on monolayer WS₂, the barrier for holes is 1.40 eV below one group's measured value. Nitrogen moves the valence edge, and this design may miss by another amount.", "this_stack": {"electron_barrier_ev": 3.286, "hole_barrier_ev": -0.229, "r2scan_gap_at_one_k_point_ev": 0.96}, "mean_of_all_stacks": {"electron_barrier_ev": 2.778, "hole_barrier_ev": 0.283, "percent_with_a_gap": 100.0}, "partly_crystallised": true, "strongest_bragg_peak_of_the_cations": 0.754, "closest_pair_across_without_hydrogen": {"atoms": "S–O", "angstrom": 2.79}, "hydrogens_on_no_anion": 0, "oxygens_with_two_or_more_hydrogens": 0, "quench_ps": 14.1, "structure_from_learned_potential": {"lattice_angstrom": [[10.97, 0.0, 0.0], [-5.485, 9.5, 0.0], [0.0, 0.0, 22.627]], "sites_fractional": [["W", 0.1915, 0.6573, 0.0747], ["S", 0.8579, 0.3241, 0.0071], ["S", 0.8589, 0.3227, 0.1443], ["W", 0.3592, 0.9905, 0.0743], ["S", 0.0238, 0.6561, 0.0062], ["S", 0.0265, 0.6587, 0.1443], ["W", 0.1927, 0.1561, 0.0733], ["S", 0.8591, 0.8207, 0.0055], ["S", 0.8596, 0.8241, 0.1435], ["W", 0.3571, 0.4883, 0.0746], ["S", 0.0236, 0.1558, 0.0044], ["S", 0.0255, 0.1551, 0.1398], ["W", 0.524, 0.8235, 0.0742], ["S", 0.1917, 0.4908, 0.0056], ["S", 0.1914, 0.4896, 0.1437], ["W", 0.5239, 0.3225, 0.0756], ["S", 0.1926, 0.9893, 0.0049], ["S", 0.1925, 0.9913, 0.1432], ["W", 0.6923, 0.6566, 0.0752], ["S", 0.3588, 0.3231, 0.0051], ["S", 0.3564, 0.3225, 0.1439], ["W", 0.8576, 0.9875, 0.0733], ["S", 0.5252, 0.6554, 0.006], ["S", 0.5234, 0.6566, 0.1426], ["W", 0.692, 0.1573, 0.075], ["S", 0.3577, 0.8232, 0.005], ["S", 0.3585, 0.8237, 0.1434], ["W", 0.8591, 0.4905, 0.076], ["S", 0.527, 0.1591, 0.0057], ["S", 0.525, 0.1559, 0.1441], ["W", 0.0258, 0.8236, 0.0746], ["S", 0.6911, 0.4883, 0.0075], ["S", 0.6907, 0.4901, 0.1448], ["W", 0.0249, 0.3238, 0.0741], ["S", 0.6909, 0.9903, 0.0051], ["S", 0.6926, 0.9895, 0.1431], ["O", 0.7036, 0.1777, 0.497], ["Y", 0.6866, 0.8296, 0.5972], ["O", 0.252, 0.9006, 0.3392], ["Y", 0.4848, 0.7172, 0.3301], ["O", 0.4892, 0.0902, 0.4204], ["Y", 0.488, 0.3913, 0.7502], ["Y", 0.9122, 0.7589, 0.839], ["O", 0.4833, 0.2385, 0.2856], ["O", 0.1816, 0.4015, 0.4595], ["O", 0.7655, 0.8216, 0.8786], ["Hf", 0.9032, 0.5916, 0.4457], ["O", 0.2576, 0.6138, 0.3494], ["O", 0.3987, 0.52, 0.2743], ["O", 0.6414, 0.6263, 0.7822], ["O", 0.8941, 0.1026, 0.4347], ["O", 0.4726, 0.724, 0.8584], ["O", 0.7295, 0.2032, 0.8834], ["Y", 0.726, 0.1779, 0.5972], ["Y", 0.3554, 0.4986, 0.6084], ["O", 0.2435, 0.2322, 0.7792], ["Y", 0.8133, 0.736, 0.3287], ["O", 0.8514, 0.4181, 0.6263], ["O", 0.821, 0.0519, 0.6325], ["Hf", 0.7962, 0.7087, 0.7122], ["O", 0.2237, 0.9356, 0.7587], ["O", 0.8261, 0.7227, 0.4244], ["Hf", 0.0408, 0.1638, 0.6111], ["Y", 0.267, 0.1838, 0.8697], ["Y", 0.9179, 0.9276, 0.4691], ["Y", 0.4751, 0.0683, 0.7481], ["Y", 0.4843, 0.0444, 0.325], ["O", 0.2707, 0.9422, 0.5676], ["Y", 0.5888, 0.9503, 0.4644], ["Y", 0.6729, 0.9558, 0.8646], ["O", 0.6924, 0.7846, 0.2608], ["Hf", 0.2546, 0.6148, 0.4596], ["O", 0.9318, 0.8988, 0.7603], ["O", 0.1208, 0.6809, 0.4206], ["O", 0.0192, 0.1654, 0.7077], ["O", 0.5917, 0.9488, 0.7771], ["O", 0.8611, 0.0968, 0.8153], ["O", 0.9945, 0.4768, 0.8955], ["N", 0.7873, 0.3838, 0.4111], ["O", 0.4606, 0.3813, 0.4359], ["Hf", 0.0481, 0.4991, 0.5919], ["Y", 0.4679, 0.7347, 0.7302], ["Hf", 0.0454, 0.8513, 0.5913], ["Hf", 0.2677, 0.2726, 0.4773], ["O", 0.2342, 0.6282, 0.7524], ["O", 0.6978, 0.8377, 0.4986], ["O", 0.5838, 0.2743, 0.5691], ["O", 0.3776, 0.8791, 0.6843], ["Hf", 0.136, 0.6963, 0.3323], ["O", 0.1313, 0.3151, 0.8746], ["O", 0.0315, 0.8079, 0.5012], ["O", 0.5604, 0.9551, 0.5718], ["Hf", 0.1568, 0.7434, 0.7184], ["N", 0.1164, 0.6998, 0.6287], ["O", 0.7218, 0.4997, 0.496], ["Y", 0.8194, 0.4165, 0.7231], ["Hf", 0.0275, 0.1534, 0.3658], ["Y", 0.1637, 0.3916, 0.7405], ["O", 0.5563, 0.5738, 0.5624], ["O", 0.1342, 0.0936, 0.4317], ["N", 0.1315, 0.028, 0.6468], ["N", 0.9457, 0.6579, 0.7489], ["O", 0.6397, 0.3129, 0.7838], ["Hf", 0.3545, 0.8162, 0.5922], ["Hf", 0.6194, 0.309, 0.868], ["Y", 0.7356, 0.0039, 0.2838], ["O", 0.9956, 0.5168, 0.5067], ["N", 0.8416, 0.7365, 0.6235], ["O", 0.3701, 0.1622, 0.4984], ["Hf", 0.124, 0.0455, 0.733], ["O", 0.2251, 0.2915, 0.3433], ["Y", 0.603, 0.6138, 0.4629], ["O", 0.0354, 0.5176, 0.2751], ["O", 0.697, 0.8362, 0.7012], ["O", 0.4606, 0.7212, 0.6329], ["N", 0.2431, 0.2759, 0.5674], ["O", 0.259, 0.6031, 0.5523], ["O", 0.922, 0.6163, 0.3427], ["Hf", 0.7943, 0.0457, 0.7253], ["O", 0.3842, 0.4943, 0.7085], ["O", 0.9562, 0.2733, 0.5617], ["O", 0.9914, 0.3259, 0.3626], ["O", 0.9083, 0.9586, 0.3362], ["O", 0.7545, 0.53, 0.8782], ["Y", 0.2581, 0.947, 0.4609], ["Y", 0.7086, 0.5074, 0.593], ["O", 0.4316, 0.1274, 0.8523], ["O", 0.5031, 0.8933, 0.2683], ["Y", 0.447, 0.3915, 0.3339], ["O", 0.4679, 0.3801, 0.8616], ["O", 0.131, 0.4108, 0.6472], ["Hf", 0.9323, 0.2924, 0.8536], ["O", 0.3563, 0.826, 0.4887], ["O", 0.7225, 0.2009, 0.2927], ["Hf", 0.8589, 0.3813, 0.329], ["O", 0.1174, 0.9448, 0.8668], ["O", 0.9618, 0.3688, 0.7751], ["O", 0.6033, 0.606, 0.3581], ["O", 0.7078, 0.1656, 0.7007], ["O", 0.4469, 0.674, 0.4337], ["O", 0.9723, 0.9936, 0.5573], ["O", 0.6221, 0.939, 0.3688], ["O", 0.6719, 0.4939, 0.6894], ["Y", 0.5922, 0.6071, 0.8752], ["Y", 0.9239, 0.3017, 0.4651], ["Y", 0.3541, 0.1557, 0.6009], ["N", 0.986, 0.185, 0.2672], ["Y", 0.1788, 0.4301, 0.2863], ["O", 0.4254, 0.2029, 0.6946], ["Hf", 0.5891, 0.2725, 0.4752], ["H", 0.9481, 0.2346, 0.2409], ["H", 0.0197, 0.1357, 0.2391], ["H", 0.514, 0.2482, 0.2451], ["H", 0.6274, 0.7224, 0.2313], ["H", 0.3774, 0.7037, 0.8639], ["H", 0.1855, 0.9297, 0.8449], ["H", 0.1731, 0.3931, 0.9022], ["H", 0.9284, 0.5104, 0.8998]]}, "structure_after_r2scan": {"lattice_angstrom": [[10.97, 0.0, 0.0], [-5.485, 9.5, 0.0], [0.0, 0.0, 22.627]], "sites_fractional": [["W", 0.2058, 0.6185, 0.0765], ["S", 0.8728, 0.2839, 0.0062], ["S", 0.8733, 0.2848, 0.1445], ["W", 0.3725, 0.9491, 0.0777], ["S", 0.0402, 0.6194, 0.007], ["S", 0.0386, 0.6179, 0.1456], ["W", 0.2066, 0.1155, 0.075], ["S", 0.8739, 0.7818, 0.0054], ["S", 0.8717, 0.7838, 0.1446], ["W", 0.3714, 0.449, 0.0756], ["S", 0.0398, 0.116, 0.0047], ["S", 0.0387, 0.1136, 0.1419], ["W", 0.5376, 0.7837, 0.0761], ["S", 0.2057, 0.4523, 0.0069], ["S", 0.2041, 0.4485, 0.1451], ["W", 0.5382, 0.2823, 0.0766], ["S", 0.2081, 0.9485, 0.0069], ["S", 0.2055, 0.9508, 0.1463], ["W", 0.7065, 0.6162, 0.0751], ["S", 0.3721, 0.2826, 0.006], ["S", 0.3707, 0.2826, 0.1453], ["W", 0.8717, 0.9485, 0.0737], ["S", 0.5386, 0.6168, 0.0067], ["S", 0.5388, 0.6154, 0.144], ["W", 0.7058, 0.1183, 0.0758], ["S", 0.3714, 0.7844, 0.007], ["S", 0.3726, 0.7826, 0.1471], ["W", 0.8733, 0.451, 0.0756], ["S", 0.5371, 0.1153, 0.0072], ["S", 0.5398, 0.1171, 0.1465], ["W", 0.0397, 0.7841, 0.0763], ["S", 0.7044, 0.4468, 0.0066], ["S", 0.7062, 0.4504, 0.1456], ["W", 0.0384, 0.2825, 0.0748], ["S", 0.7034, 0.9511, 0.0058], ["S", 0.7072, 0.9518, 0.1441], ["O", 0.6956, 0.1871, 0.495], ["Y", 0.6853, 0.8448, 0.5963], ["O", 0.2469, 0.9034, 0.3155], ["Y", 0.479, 0.7285, 0.3308], ["O", 0.4742, 0.0945, 0.4188], ["Y", 0.4801, 0.4029, 0.7483], ["Y", 0.9217, 0.7783, 0.839], ["O", 0.493, 0.257, 0.2858], ["O", 0.1771, 0.4138, 0.4578], ["O", 0.7702, 0.8366, 0.8791], ["Hf", 0.8989, 0.6029, 0.4443], ["O", 0.2508, 0.6244, 0.3504], ["O", 0.3948, 0.5323, 0.2736], ["O", 0.6179, 0.6399, 0.7787], ["O", 0.8921, 0.1133, 0.4341], ["O", 0.4755, 0.7449, 0.8746], ["O", 0.7238, 0.2158, 0.8842], ["Y", 0.7194, 0.1907, 0.5955], ["Y", 0.3489, 0.5102, 0.6062], ["O", 0.2398, 0.2471, 0.7787], ["Y", 0.81, 0.7463, 0.3282], ["O", 0.8458, 0.4313, 0.6242], ["O", 0.8145, 0.0675, 0.6324], ["Hf", 0.7908, 0.721, 0.7125], ["O", 0.2163, 0.9474, 0.7599], ["O", 0.823, 0.7347, 0.4234], ["Hf", 0.034, 0.1744, 0.6108], ["Y", 0.2625, 0.1997, 0.8684], ["Y", 0.912, 0.9377, 0.4701], ["Y", 0.4695, 0.078, 0.7473], ["Y", 0.477, 0.0512, 0.3229], ["O", 0.2661, 0.9553, 0.5685], ["Y", 0.5777, 0.9578, 0.4646], ["Y", 0.6717, 0.968, 0.8642], ["O", 0.6913, 0.7944, 0.2597], ["Hf", 0.2444, 0.6281, 0.4579], ["O", 0.9292, 0.9112, 0.7618], ["O", 0.1213, 0.7123, 0.4174], ["O", 0.0128, 0.1762, 0.7074], ["O", 0.5859, 0.9559, 0.7777], ["O", 0.8578, 0.1115, 0.8147], ["O", 0.9843, 0.4872, 0.8969], ["N", 0.7824, 0.3949, 0.4094], ["O", 0.4574, 0.3938, 0.435], ["Hf", 0.0425, 0.5096, 0.5895], ["Y", 0.4662, 0.743, 0.7278], ["Hf", 0.038, 0.8598, 0.5933], ["Hf", 0.2634, 0.2858, 0.4762], ["O", 0.2315, 0.6403, 0.7518], ["O", 0.6914, 0.8487, 0.4974], ["O", 0.5789, 0.2858, 0.5681], ["O", 0.3724, 0.8915, 0.6841], ["Hf", 0.1292, 0.7053, 0.3285], ["O", 0.1187, 0.3181, 0.8778], ["O", 0.0234, 0.8177, 0.5037], ["O", 0.5549, 0.9671, 0.5707], ["Hf", 0.153, 0.7552, 0.7185], ["N", 0.1117, 0.7107, 0.6285], ["O", 0.7202, 0.5112, 0.4955], ["Y", 0.8142, 0.4287, 0.7215], ["Hf", 0.0256, 0.1621, 0.3664], ["Y", 0.1569, 0.4036, 0.7382], ["O", 0.5504, 0.5842, 0.561], ["O", 0.1296, 0.1025, 0.4326], ["N", 0.1254, 0.0416, 0.6462], ["N", 0.9409, 0.6699, 0.7488], ["O", 0.6337, 0.3257, 0.7831], ["Hf", 0.3491, 0.8261, 0.5921], ["Hf", 0.6143, 0.3226, 0.8666], ["Y", 0.735, 0.016, 0.2851], ["O", 0.0032, 0.5326, 0.5013], ["N", 0.8345, 0.7464, 0.6244], ["O", 0.3664, 0.1771, 0.4988], ["Hf", 0.1194, 0.0585, 0.7325], ["O", 0.225, 0.3008, 0.3442], ["Y", 0.5983, 0.6264, 0.4624], ["O", 0.0326, 0.5247, 0.2728], ["O", 0.6957, 0.8516, 0.6998], ["O", 0.4571, 0.7337, 0.6319], ["N", 0.2353, 0.2866, 0.5661], ["O", 0.253, 0.6134, 0.5519], ["O", 0.9135, 0.6221, 0.3392], ["Hf", 0.7882, 0.059, 0.7241], ["O", 0.3753, 0.5025, 0.7051], ["O", 0.9485, 0.2859, 0.5599], ["O", 0.9847, 0.3324, 0.3608], ["O", 0.904, 0.9693, 0.3356], ["O", 0.7531, 0.5468, 0.8767], ["Y", 0.2499, 0.9585, 0.4674], ["Y", 0.7008, 0.5179, 0.5927], ["O", 0.4271, 0.1416, 0.8539], ["O", 0.5097, 0.906, 0.2644], ["Y", 0.4467, 0.4039, 0.3339], ["O", 0.4643, 0.3946, 0.8644], ["O", 0.1224, 0.4213, 0.6457], ["Hf", 0.9254, 0.3034, 0.8529], ["O", 0.3473, 0.8345, 0.4906], ["O", 0.7182, 0.213, 0.289], ["Hf", 0.8543, 0.3908, 0.3275], ["O", 0.1225, 0.9588, 0.8734], ["O", 0.957, 0.3832, 0.7753], ["O", 0.5986, 0.6196, 0.3579], ["O", 0.6987, 0.1765, 0.7007], ["O", 0.4404, 0.6884, 0.4336], ["O", 0.9582, 0.0012, 0.5588], ["O", 0.6119, 0.9516, 0.3676], ["O", 0.6673, 0.5067, 0.6901], ["Y", 0.5934, 0.6239, 0.8721], ["Y", 0.9172, 0.3104, 0.4637], ["Y", 0.3491, 0.1693, 0.6008], ["N", 0.9879, 0.1936, 0.2652], ["Y", 0.1749, 0.4382, 0.2884], ["O", 0.4192, 0.2129, 0.6947], ["Hf", 0.5832, 0.283, 0.474], ["H", 0.9549, 0.242, 0.236], ["H", 0.0212, 0.1386, 0.2406], ["H", 0.5669, 0.2779, 0.2575], ["H", 0.6153, 0.7249, 0.2358], ["H", 0.3794, 0.7233, 0.8706], ["H", 0.1953, 0.9476, 0.8533], ["H", 0.1667, 0.4025, 0.9017], ["H", 0.917, 0.5208, 0.8971]]}, "definitions": "The barrier for holes is the channel's valence edge less the insulator's, and that for electrons is the insulator's conduction edge less the channel's. By our own rule, the glass's valence edge passes over one filled level for every 20 anions, which in oxides usually puts it 0.2 to 0.7 eV under the highest, and with nitrogen can put it further. Its conduction edge passes over up to as many empty levels that are spread over fewer than ten atoms.", "run_times": ["r²SCAN and HSE06 on the channel in our DFT code, 2 runs (3 to 12 atoms): 22 to 28 s each on 16 vCPUs (AMD EPYC, Intel Xeon).", "melt, quench and vibrations of the glass with PET-MAD, 6 runs (97 atoms): 1,439 to 2,413 s each on 4 vCPUs (AMD EPYC).", "r²SCAN relaxation of the glass in our DFT code, 6 runs (97 atoms): 101 to 722 s each on 16 vCPUs (AMD EPYC, Intel Xeon).", "levels of the glass in our DFT code, once with HSE06 and twice with dielectric-dependent PBE0, 6 runs (97 atoms): 387 to 1,169 s each on 16 vCPUs (AMD EPYC, Intel Xeon).", "melt and quench of the film with PET-MAD, 16 runs (122 atoms): 1,320 to 3,031 s each on 4 vCPUs (AMD EPYC).", "relaxation of the sheet on the film with PET-MAD and D3, 16 runs (158 atoms): 363 to 605 s each on 4 vCPUs (AMD EPYC).", "r²SCAN+rVV10 relaxation of the stack in our DFT code, 15 runs (158 atoms): 81 to 156 s each on 16 vCPUs (AMD EPYC, Intel Xeon).", "r²SCAN+rVV10 relaxation of the stack in our DFT code, with no result as it stopped with an error, 2 runs: 309 to 461 s each on 16 vCPUs (AMD EPYC)."]}